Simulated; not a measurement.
{"formula": "Co5Zn4", "space_group": "I4/mmm", "property": "plasma frequency and Fermi velocity", "method": {"name": "r²SCAN", "program": "The DFT code and BoltzTraP2 26.3.1", "known_error": "In our tests on 28 metals, its plasma frequencies missed the measured ones by 13% in the median and were mostly too high, most of all in the magnets Fe and FeSn, at 1.7 and 2.6 times the measured."}, "notes": ["BoltzTraP2 interpolated the bands from 1170 irreducible k-points. The sums over the Fermi surface are at 300 K, without spin–orbit coupling. The plasma frequency is Drude's, unscreened. All electrons are taken to have one mean free path λ, which isn't calculated. Correlations that make electrons heavier are left out.", "These are the figures of the magnetic order that is given, and can change much with that order.", "The remaining notes are on the crystal's structure and ground state.", "r²SCAN puts the magnetic metals Cr, Fe and Co too low in energy beside many of their compounds, so one that has been made can seem unstable, most of all where that element is among its competing phases.", "r²SCAN can give a metal moments that are too large, or that the real one lacks, and can choose the wrong order."], "structure": {"cell": {"a": 7.712, "c": 3.64}, "sites": [["Co", "2a", 0, 0, 0], ["Co", "8h", 0.335, 0.335, 0], ["Zn", "8i", 0.3232, 0, 0]], "relaxed_in": "r²SCAN", "starting_structure": "a calculated one from the Alexandria database"}, "values": {"plasma_frequency_eV": 5.57, "rms_fermi_velocity_1e5_m_per_s": 5.31, "resistivity_times_mean_free_path_1e-16_ohm_m2": 11.2, "lowest_plasma_frequency_eV": 5.57, "highest_plasma_frequency_eV": 5.58, "resistivity_times_mean_free_path_along_best_axis_1e-16_ohm_m2": 10.3, "resistivity_times_mean_free_path_along_worst_axis_1e-16_ohm_m2": 11.6, "spin_polarisation_of_current_percent": 76}, "ground_state": {"method": "r²SCAN", "program": "dft", "energy_above_hull_meV_per_atom": 98, "magnetic_order": "ferromagnetic"}, "notes_on_the_results": {"notes": ["The plasma frequency is 5.57 eV in the ab plane and 5.58 along c, with a root mean square of 5.57.", "The resistivity times λ is 11.6 × 10⁻¹⁶ Ω m² in the ab plane and 10.3 along c, with a harmonic mean of 11.2.", "The mean plasma frequency is 5.22 eV for the majority spin and 1.95 eV for the minority spin, which add in squares. In these sums the two spins have 0.15 and 0.35 states per eV and atom, with root-mean-square velocities of 9.06 and 2.22 × 10⁵ m/s. With one relaxation time, the current's spin polarisation is 76%, in favour of the majority spin.", "The remaining notes are on the crystal's structure and ground state.", "The search of magnetic orders also led to another form, with space group Fmmm and 12.10 Å³ per atom, which is 10 meV per atom lower, and which the energy above the hull doesn't count."]}, "run_times": {"this_property": ["r²SCAN single point with band energies, 8 runs (9 atoms, 1,029 k-points, spin-polarised): from 20 s (bands at 78 k-points) to 57 s (bands at 585 k-points) on 16 vCPUs, summing to 5.5 min.", "BoltzTraP2, band interpolation and Boltzmann transport, 4 runs (9 atoms, 13 bands): from 24 s (78 irreducible k-points) to 36 s (1,170 irreducible k-points) on 4 vCPUs (AMD EPYC), summing to 1.9 min.", "Together these used 95 vCPU-minutes."]}}